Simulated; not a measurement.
{"formula": "TaRh2Pt3", "space_group": "Fddd", "property": "plasma frequency and Fermi velocity", "method": {"name": "r²SCAN", "program": "The DFT code and BoltzTraP2 26.3.1", "known_error": "In our tests on 28 metals, its plasma frequencies missed the measured ones by 13% in the median and were mostly too high, most of all in the magnets Fe and FeSn, at 1.7 and 2.6 times the measured."}, "notes": ["BoltzTraP2 interpolated the bands from 3969 irreducible k-points. The sums over the Fermi surface are at 300 K, without spin–orbit coupling. The plasma frequency is Drude's, unscreened. All electrons are taken to have one mean free path λ, which isn't calculated. Correlations that make electrons heavier are left out."], "values": {"plasma_frequency_eV": 3.5, "rms_fermi_velocity_1e5_m_per_s": 2.88, "resistivity_times_mean_free_path_1e-16_ohm_m2": 13.5, "lowest_plasma_frequency_eV": 2.97, "highest_plasma_frequency_eV": 4.26, "resistivity_times_mean_free_path_along_best_axis_1e-16_ohm_m2": 10.5, "resistivity_times_mean_free_path_along_worst_axis_1e-16_ohm_m2": 16.1}, "structure": {"origin_choice": 2, "cell": {"a": 5.54, "b": 7.796, "c": 16.682}, "sites": [["Ta", "8a", 0.125, 0.125, 0.125], ["Rh", "16g", 0.125, 0.125, 0.46], ["Pt", "8b", 0.125, 0.125, 0.625], ["Pt", "16g", 0.125, 0.125, 0.2939]], "relaxed_in": "r²SCAN", "starting_structure": "a calculated one from the Alexandria database"}, "ground_state": {"method": "r²SCAN", "program": "dft", "energy_above_hull_meV_per_atom": 67, "magnetic_order": "none"}, "notes_on_the_results": {"notes": ["The plasma frequency is 4.26 eV along a, 3.13 along b and 2.97 along c, with a root mean square of 3.50. On their own k-mesh, these sums have 0.85 states per eV and atom at the Fermi level.", "The resistivity times λ is 10.5 × 10⁻¹⁶ Ω m² along a, 15.4 along b and 16.1 along c, with a harmonic mean of 13.5."]}, "run_times": {"this_property": ["r²SCAN single point with band energies, 14 runs (12 atoms, 256 k-points): from 13 s (bands at 77 k-points) to 76 s (bands at 794 k-points) on 16 vCPUs, summing to 6.0 min.", "BoltzTraP2, band interpolation and Boltzmann transport, 4 runs (12 atoms, 12 bands): from 3 s (77 irreducible k-points) to 12 s (1,407 irreducible k-points) on 4 vCPUs (AMD EPYC), summing to 24 s.", "BoltzTraP2, band interpolation and Boltzmann transport (12 atoms, 12 bands, 3,969 irreducible k-points): 50 s on 32 vCPUs (AMD EPYC).", "Together these used 2.1 vCPU-hours."]}}